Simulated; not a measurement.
{"formula": "BaRhIn5", "space_group": "P4/mmm", "property": "optical response and colour of a metal", "method": {"name": "r²SCAN", "program": "dft", "known_error": "In our tests on 21 metals, its reflectance near 633 nm missed the measured one by 4 percentage points in the median, but by 19 to 28 in copper, TiN and AuAl₂, and in an earlier test by 38 in VN."}, "notes": ["The spectrum is that of independent particles, without local fields or spin–orbit coupling. The free electrons' damping isn't calculated, but taken as 0.1 eV. The transitions between bands are smeared by 0.1 eV, and their lifetimes, which would smooth peaks and dips, are left out.", "A reflectance is a flat surface's at normal incidence, and the colour is that of its mirror reflection in daylight. They and ε are means over polarisations. The film is free-standing and has that mean ε, and the sunlight is AM1.5G. The sphere is far smaller than the wavelength, and a value for a range is a mean over photon energy.", "The lowest plasmon is taken as the first energy at which ε₁ rises through zero with an ε₂ under 2, or under 5 if that zero is sharp. The strongest peak of energy loss can lie far higher. Over 8 eV ε₁ often grazes zero, so the plasmon can be many eV wide, and another zero could have counted. Its energy hasn't been tested against measurement."], "structure": {"cell": {"a": 4.795, "c": 7.892}, "sites": [["Ba", "1a", 0, 0, 0], ["Rh", "1b", 0, 0, 0.5], ["In", "1c", 0.5, 0.5, 0], ["In", "4i", 0, 0.5, 0.3146]], "relaxed_in": "r²SCAN", "starting_structure": "a calculated one from the Alexandria database"}, "values": {"unscreened_plasma_energy_of_free_electrons_eV": 4.69, "least_unscreened_plasma_energy_over_polarisations_eV": 4.18, "polarisation_of_plasmon_and_onset": "across c", "lowest_plasmon_eV": 11.27, "interband_onset_eV": null, "reflectance_percent": {"450 nm": 56, "550 nm": 65, "633 nm": 70, "650 nm": 70}, "permittivity_at_633_nm": {"ε1": -13, "ε2": 21}, "interband_ε2": {"0.5 eV": 35, "0.75 eV": 36, "1 eV": 41, "1.25 eV": 40, "1.5 eV": 35, "2 eV": 20, "3 eV": 11, "5 eV": 4.9}, "plasmonic_quality_−ε1/ε2_at_633_nm": 0.62, "colour_CIELAB": {"L*": 85, "a*": 2, "b*": 8, "C*": 9}, "sunlight_absorbed_by_an_opaque_piece_percent": 34, "daylight_through_a_10_nm_film_percent": 26, "width_of_hyperbolic_range_eV": 0.0, "absorption_of_a_small_sphere_in_water_um2_per_um3": {"400 to 700 nm": 19, "700 to 1350 nm": 3.8}, "mean_interband_ε2_from_800_to_2500_nm": 38}, "ground_state": {"method": "r²SCAN", "program": "dft", "energy_above_hull_meV_per_atom": 107, "magnetic_order": "none"}, "notes_on_the_results": {"notes": ["The free electrons' plasma energy is 4.69 eV (4.9 across c and 4.2 along c). The plasmon is given for light polarised across c, where the crystal conducts best. With the transitions between bands, the lowest plasmon lies at 11.27 eV, where that polarisation's ε₁ rises through zero and ε₂, with the free electrons' part, is 0.57.", "Up to 8 eV, the mean ε₂ of the transitions between bands has a local peak of 41 at 1.1 eV. For light polarised across c, the ε₂ of the transitions between bands is already over 1 at 0.3 eV, the lowest energy that is looked at, so no onset is given. A clear window, in which it stays under 1 just above the plasmon, is looked for only where the plasmon lies under 5 eV.", "At 633 nm, depending on the polarisation, it reflects 72% across c and 67% along c, a contrast of 5 points.", "The absorption of a small sphere of it in water has no strong, clear peak between 0.5 and 5 eV, but rises to 96 μm² per μm³ by 5 eV. The sphere's plasmon needs ε₁ near −3.5 and a small ε₂.", "From 0.77 eV to 1.29 eV, ε₁ is negative for one polarisation and positive for another. But to count as hyperbolic it has to be larger in size than ε₂ in both, and no such range is 0.05 eV wide. Within that stretch it comes nearest at 0.88 eV, where ε is −4.7 + 42i across c and 4.8 + 42i along c."]}, "run_times": {"this_property": ["r²SCAN single point with independent-particle optics (7 atoms, 384 k-points, 192-point k-mesh for the optics, 109 bands, k·p interpolation between the k-points): 81 s on 4 vCPUs (Intel Xeon)."]}}